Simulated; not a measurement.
{"material": "amorphous SiO₂/largely crystalline HfO₂ with an oxide layer of Gd, at 3.6×10¹⁴ cations/cm²", "family": "thinner and thicker dipole layers between amorphous silica and largely crystalline hafnia", "design": {"dopant": "Gd", "codopant": null, "share": 50, "cations": 4}, "added_cations_1e14_per_cm2": {"Gd": 3.63}, "method": "Learned potentials made this structure. NEP89 quenched the two films, and PET-MAD relaxed them, and then, with every mass set to 25 u, melted the middle of the stack at 5000 K, held it at 3200 K for 4.5 ps, cooled it to 1400 K in 9 ps and then to 100 K, and relaxed it. r²SCAN in VASP at 420 eV (PAW, Γ point, dipole correction) then relaxed it for up to 12 steps, towards 0.12 eV/Å. Atoms tagged 0 stayed where the potentials put them, and those tagged 2 moved as one body. A threshold shift is the vacuum step of a blank, which is the same stack with a layer of HfO₂, less this stack's. The learned potential is poor for open 4f shells, so it melted Y in place of Gd, and only the DFT relaxation tells the two apart. There Gd is trivalent, with its 4f electrons held in the core, so their levels are left out of the gap. Our DFT code has no PAW file of Eu, Gd or Yb with 4f in the core, so VASP calculated these cells. The undoped ones are our DFT code's. The blank's layer has as many cations as this one. What HSE06 adds to the blank is taken from a blank with eight. No cell was tested for whether bonds still join the silica to the hafnia.", "check_against_measurements": "At this dose the method failed its check. With La, Al and Y, mean shifts from the blank were 0.165 V off, where predicting no shift gives 0.166, though the three came out in the measured order. From the stack with no layer, which wasn't the check's zero, they were 0.05 V off. The measured values were interpolated or scaled from other doses, and the other elements and quantities are unchecked at this one. Measured with Gd alone, in other stacks: about −0.35 V from a cap of unknown dose, though +0.11 V without the gate's silicon overlayer (Caraveo-Frescas et al., Applied Physics Letters, 2012).", "limits": "There is no silicon channel, gate metal or fixed charge, and the layer was put at the interface by hand. The potentials have no explicit long-range electrostatics. PET-MAD's energies favour large dipoles more than r²SCAN's do, so it probably exaggerates differences between layers. The slab's free faces can set its gap. The melt's height is fixed by an assumed volume for each oxide, which the added thickness mostly repeats.", "note": "This is one small glass. Its step scatters from glass to glass by 0.6 to 1.2 V, depending on the layer, so only the mean of many is a prediction. A state's shares are of its weight inside VASP's PAW spheres, and another division would give other shares.", "zero_of_the_shifts": "The blank only adds HfO₂ to HfO₂, which should shift nothing, yet its vacuum step lies 0.21 ± 0.05 V from that of the stack with no layer, for an unknown cause. So the zero of these shifts is unsure by about that much, and those from the blank were mostly more negative than the measured ones.", "threshold_shift_of_all_cells_V": {"mean": -0.266, "standard_error": 0.08, "cells": 127, "mean_from_the_stack_with_no_layer": -0.051}, "r2SCAN": {"vacuum_step_hafnia_less_silica_eV": -0.296, "slab_gap_eV": 4.164, "highest_filled_state_shares": {"Si": 0.0, "O": 0.92, "Hf": 0.07, "Gd": 0.0}, "lowest_empty_state_shares": {"Si": 0.15, "O": 0.38, "Hf": 0.33, "Gd": 0.14}, "threshold_shift_V": -0.771, "largest_force_left_eV_per_angstrom": 0.068, "dopants": {"Gd": {"effective_coordination_number": 5.24, "oxygen_bond_angstrom": 2.27, "share_of_its_oxygens_on_Si": 0.5, "share_of_its_oxygens_on_Hf": 0.61}}, "Si_O_Si_bridges": 42, "oxygens_on_one_Si": 12, "O_O_bonds": 0}, "structure_from_the_learned_potentials": {"cell_angstrom": [10.5, 10.5, 28.0], "elements": "Si Si Si O O Si O Si O O O O O Si O Si O Si O O O Si O O Si O O O O O Si Si Si O Si Si O Si O O O O Si O Si O O O O O Si Si O O O Si Si O O O Si O O Si O O O O O O O O Hf O O O Hf O O O O O O O O O O O Hf Hf O O O O Hf O Hf Hf Hf Hf Hf O O O O Hf O Hf O Hf Hf O O O O Hf O O Hf O Hf Hf Hf O O Hf Hf O Hf Hf O O O O Hf O O O O O O O O O Gd O Gd O O O O O Gd Gd", "tags": "1000001001111010101000100000111111001100000110100011111111101111011010001222122122122221111112211121212112121222112111222112211122122121112212211111111111", "positions_angstrom": [[3.188, 4.856, 11.12], [4.351, 6.326, 8.875], [2.448, 8.462, 8.026], [2.838, 4.144, 6.186], [7.627, 9.33, 5.328], [5.653, 1.527, 7.775], [4.879, 0.985, 9.085], [7.677, 0.293, 6.022], [6.146, 0.677, 6.456], [4.111, 4.069, 12.201], [7.605, 9.985, 13.56], [3.858, 6.166, 10.424], [4.095, 6.24, 13.409], [7.079, 5.138, 6.128], [7.459, 0.031, 11.114], [1.261, 4.443, 6.436], [2.906, 3.795, 9.933], [0.442, 7.311, 6.377], [3.112, 0.211, 10.836], [1.574, 8.473, 6.642], [0.241, 3.421, 5.634], [9.214, 2.897, 5.951], [2.454, 1.234, 18.685], [8.537, 1.519, 5.292], [8.112, 7.9, 5.958], [5.745, 7.101, 8.716], [7.882, 7.853, 7.579], [10.353, 6.924, 7.827], [0.607, 3.012, 10.516], [10.094, 10.084, 11.553], [10.382, 7.818, 9.252], [8.944, 10.21, 10.475], [8.844, 10.237, 14.584], [10.318, 6.871, 10.556], [7.291, 6.694, 8.568], [4.309, 4.074, 6.864], [5.723, 7.674, 14.828], [6.876, 0.558, 12.565], [3.362, 9.729, 8.374], [4.557, 2.524, 7.177], [8.149, 4.062, 5.567], [8.451, 0.153, 7.44], [8.473, 1.536, 8.309], [9.194, 8.935, 9.478], [3.323, 0.592, 9.25], [7.405, 5.312, 7.72], [1.356, 8.497, 9.241], [3.285, 7.091, 7.94], [7.002, 2.208, 8.378], [9.685, 7.836, 5.524], [4.371, 7.746, 13.91], [8.985, 6.24, 11.256], [7.91, 6.336, 10.013], [1.711, 5.122, 11.778], [8.367, 6.885, 12.566], [0.478, 4.064, 11.832], [3.883, 10.168, 12.253], [9.188, 1.124, 9.676], [5.241, 0.523, 12.454], [4.376, 4.826, 8.299], [4.323, 4.671, 13.709], [5.774, 4.366, 14.345], [4.354, 8.637, 12.513], [1.597, 3.243, 9.186], [0.984, 4.418, 8.055], [2.138, 1.691, 8.81], [3.231, 8.314, 14.898], [9.368, 2.627, 7.549], [7.194, 2.005, 13.254], [7.318, 6.586, 5.394], [1.026, 5.926, 5.798], [5.529, 4.662, 5.939], [1.436, 9.911, 18.649], [3.828, 6.501, 20.886], [6.315, 1.255, 22.645], [3.828, 10.001, 20.887], [6.436, 2.873, 18.545], [6.357, 6.502, 20.688], [1.11, 6.497, 20.709], [2.505, 1.315, 15.388], [6.314, 4.753, 22.642], [3.515, 1.248, 22.706], [5.12, 1.341, 18.98], [8.754, 8.249, 22.708], [1.069, 4.748, 22.665], [6.315, 8.258, 22.638], [9.084, 2.994, 20.894], [5.306, 2.854, 16.748], [6.4, 10.095, 18.585], [3.748, 1.199, 17.077], [8.343, 4.472, 14.927], [2.604, 3.108, 17.035], [5.292, 4.544, 18.914], [6.356, 10.008, 20.684], [2.366, 6.499, 22.288], [9.012, 8.714, 15.224], [1.618, 6.579, 18.583], [9.152, 1.077, 17.482], [10.202, 1.246, 21.188], [1.524, 3.153, 15.158], [7.607, 10.0, 22.273], [0.669, 7.107, 16.927], [1.111, 10.0, 20.708], [7.698, 1.312, 18.841], [8.463, 6.459, 16.756], [2.366, 2.997, 22.288], [5.382, 8.43, 18.916], [10.199, 4.746, 21.191], [10.358, 4.656, 18.706], [7.607, 6.499, 22.275], [2.366, 9.999, 22.289], [9.084, 9.997, 20.892], [8.318, 0.974, 15.575], [2.768, 9.881, 17.035], [6.359, 2.998, 20.686], [1.227, 2.96, 18.599], [0.058, 2.575, 16.834], [10.45, 1.25, 19.084], [7.607, 2.996, 22.274], [3.514, 8.249, 22.705], [4.946, 4.751, 21.169], [3.924, 4.546, 17.479], [9.474, 4.664, 16.763], [1.112, 2.993, 20.706], [3.83, 3.0, 20.89], [9.493, 8.154, 17.216], [7.094, 2.996, 15.029], [3.347, 6.335, 17.137], [4.945, 8.252, 21.167], [4.947, 1.251, 21.168], [2.581, 10.453, 13.167], [1.07, 8.25, 22.666], [8.753, 4.746, 22.706], [8.156, 9.605, 17.771], [10.2, 8.249, 21.19], [7.95, 3.193, 17.128], [0.131, 10.044, 17.005], [10.434, 8.272, 19.076], [1.071, 1.25, 22.665], [8.757, 1.245, 22.707], [2.486, 4.675, 18.913], [9.084, 6.498, 20.896], [3.513, 4.75, 22.703], [2.583, 8.248, 18.894], [1.641, 9.811, 15.145], [10.333, 0.23, 14.089], [4.26, 8.29, 17.025], [3.213, 4.13, 14.743], [5.314, 10.359, 16.879], [0.508, 4.769, 15.583], [9.528, 4.737, 11.702], [0.741, 3.045, 13.11], [0.945, 0.961, 12.158], [7.712, 6.768, 14.567]]}, "structure_after_r2SCAN": {"cell_angstrom": [10.5, 10.5, 28.0], "elements": "Si Si Si O O Si O Si O O O O O Si O Si O Si O O O Si O O Si O O O O O Si Si Si O Si Si O Si O O O O Si O Si O O O O O Si Si O O O Si Si O O O Si O O Si O O O O O O O O Hf O O O Hf O O O O O O O O O O O Hf Hf O O O O Hf O Hf Hf Hf Hf Hf O O O O Hf O Hf O Hf Hf O O O O Hf O O Hf O Hf Hf Hf O O Hf Hf O Hf Hf O O O O Hf O O O O O O O O O Gd O Gd O O O O O Gd Gd", "tags": "1000001001111010101000100000111111001100000110100011111111101111011010001222122122122221111112211121212112121222112111222112211122122121112212211111111111", "positions_angstrom": [[3.18, 4.908, 11.131], [4.351, 6.326, 8.875], [2.448, 8.462, 8.026], [2.838, 4.144, 6.186], [7.627, 9.33, 5.328], [5.653, 1.527, 7.775], [4.869, 0.984, 9.069], [7.677, 0.293, 6.022], [6.146, 0.677, 6.456], [4.088, 4.18, 12.261], [7.523, 10.232, 13.519], [3.867, 6.193, 10.416], [4.086, 6.445, 13.299], [7.079, 5.138, 6.128], [7.405, 0.185, 11.07], [1.261, 4.443, 6.436], [2.907, 3.803, 9.973], [0.442, 7.311, 6.377], [3.062, 0.288, 10.78], [1.574, 8.473, 6.642], [0.241, 3.421, 5.634], [9.214, 2.897, 5.951], [2.471, 1.501, 18.539], [8.537, 1.519, 5.292], [8.112, 7.9, 5.958], [5.745, 7.101, 8.716], [7.882, 7.853, 7.579], [10.353, 6.924, 7.827], [0.572, 3.113, 10.502], [10.012, 10.067, 11.59], [10.358, 7.86, 9.238], [8.892, 10.238, 10.493], [8.788, 10.512, 14.502], [10.319, 6.912, 10.533], [7.291, 6.694, 8.568], [4.309, 4.074, 6.864], [5.688, 7.881, 14.774], [6.798, 0.782, 12.502], [3.362, 9.729, 8.374], [4.557, 2.524, 7.177], [8.149, 4.062, 5.567], [8.451, 0.153, 7.44], [8.473, 1.536, 8.309], [9.153, 8.962, 9.48], [3.3, 0.623, 9.207], [7.405, 5.312, 7.72], [1.333, 8.538, 9.215], [3.285, 7.091, 7.94], [7.002, 2.208, 8.378], [9.685, 7.836, 5.524], [4.357, 7.946, 13.822], [8.98, 6.32, 11.247], [7.913, 6.346, 10.001], [1.694, 5.239, 11.718], [8.37, 7.059, 12.503], [0.466, 4.183, 11.815], [3.839, 10.339, 12.203], [9.226, 1.129, 9.662], [5.167, 0.742, 12.382], [4.376, 4.826, 8.299], [4.397, 4.915, 13.698], [5.906, 4.735, 14.247], [4.371, 8.826, 12.425], [1.596, 3.277, 9.197], [0.984, 4.418, 8.055], [2.124, 1.736, 8.78], [3.212, 8.521, 14.778], [9.368, 2.627, 7.549], [7.102, 2.24, 13.179], [7.318, 6.586, 5.394], [1.026, 5.926, 5.798], [5.529, 4.662, 5.939], [1.479, 10.183, 18.504], [3.882, 6.845, 20.708], [6.369, 1.598, 22.467], [3.882, 10.344, 20.71], [6.474, 3.183, 18.392], [6.411, 6.845, 20.51], [1.164, 6.841, 20.531], [2.498, 1.554, 15.265], [6.368, 5.096, 22.464], [3.57, 1.591, 22.528], [5.143, 1.676, 18.799], [8.809, 8.592, 22.53], [1.124, 5.091, 22.487], [6.369, 8.601, 22.46], [9.138, 3.338, 20.716], [5.445, 3.114, 16.519], [6.439, 10.428, 18.425], [3.768, 1.45, 16.934], [8.419, 4.653, 14.839], [2.69, 3.326, 16.936], [5.319, 4.84, 18.679], [6.411, 10.352, 20.506], [2.421, 6.842, 22.111], [9.01, 9.002, 15.133], [1.661, 6.897, 18.374], [9.178, 1.389, 17.383], [10.256, 1.59, 21.01], [1.592, 3.391, 15.094], [7.662, 10.343, 22.095], [0.833, 7.703, 16.702], [1.166, 10.343, 20.53], [7.709, 1.607, 18.718], [8.621, 6.706, 16.626], [2.42, 3.34, 22.11], [5.44, 8.768, 18.785], [10.253, 5.089, 21.013], [10.441, 4.996, 18.521], [7.662, 6.842, 22.097], [2.42, 10.342, 22.111], [9.138, 10.34, 20.714], [8.284, 1.272, 15.484], [2.81, 10.157, 16.908], [6.413, 3.341, 20.508], [1.3, 3.264, 18.463], [0.134, 2.872, 16.668], [10.469, 1.626, 18.934], [7.661, 3.339, 22.097], [3.569, 8.592, 22.527], [5.0, 5.094, 20.991], [3.944, 4.838, 17.247], [9.558, 4.884, 16.607], [1.166, 3.336, 20.528], [3.884, 3.343, 20.712], [9.529, 8.464, 17.083], [7.112, 3.213, 14.977], [3.335, 6.622, 16.988], [4.999, 8.596, 20.989], [5.001, 1.594, 20.99], [2.528, 10.613, 13.101], [1.125, 8.593, 22.488], [8.808, 5.089, 22.528], [8.197, 9.918, 17.638], [10.254, 8.592, 21.013], [8.042, 3.451, 17.046], [0.132, 10.401, 16.915], [10.471, 8.571, 18.917], [1.125, 1.594, 22.488], [8.811, 1.588, 22.529], [2.525, 4.983, 18.702], [9.139, 6.842, 20.718], [3.568, 5.094, 22.526], [2.631, 8.536, 18.777], [1.566, 9.943, 15.082], [10.265, 0.519, 13.998], [4.322, 8.558, 16.888], [3.366, 4.411, 14.837], [5.361, 10.665, 16.717], [0.65, 5.069, 15.507], [9.504, 4.828, 11.721], [0.77, 3.207, 13.098], [0.852, 1.073, 12.084], [7.672, 6.892, 14.504]]}, "run_times": ["melt and quench of 2 cells with the learned potential PET-MAD, 64 runs (154 atoms): 1,945 to 4,539 s each on 4 vCPUs (AMD EPYC, Intel Xeon).", "r²SCAN relaxation in VASP, 128 runs (154 atoms): 628 to 22,147 s each on 16 vCPUs (AMD EPYC, Intel Xeon).", "HSE06 single point in VASP, 4 runs (154 atoms): 990 to 1,889 s each on 16 vCPUs (AMD EPYC)."]}